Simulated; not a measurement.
{"formula": "BaGd2Se4", "space_group": "Pnma", "property": "magnetic ground state among collinear orders", "method": {"name": "r²SCAN+rVV10", "program": "dft", "known_error": "On compounds whose moments are Gd's in our tests, it told rightly whether a magnet has a net moment or is an antiferromagnet in 74 of 88, and gave a net moment to 14 of the 68 antiferromagnets. Its competing phases and elements may have used any of our builds. Put on one zero, their energies agreed within 0.13 meV per atom in nine of ten, but about one magnetic run in fifty ended in another state."}, "notes": ["The moments are spins alone, and a site's is that within a sphere whose radius is about 0.4 of its atom's shortest bond.", "A label such as Gd1 counts that element's sites, in the structure's order.", "The gap in r²SCAN+rVV10 is typically 20 to 30% too narrow, by our tests."], "caution": "Some of these results are doubtful; see the notes after them.", "structure": {"cell": {"a": 12.75, "b": 4.224, "c": 15.203}, "sites": [["Ba", "4c", 0.2423, 0.25, 0.1632], ["Gd", "4c", 0.0682, 0.25, 0.3917], ["Gd", "4c", 0.0786, 0.25, 0.8993], ["Se", "4c", 0.0838, 0.25, 0.5786], ["Se", "4c", 0.2921, 0.25, 0.8326], ["Se", "4c", 0.3713, 0.25, 0.5245], ["Se", "4c", 0.4782, 0.25, 0.283]], "relaxed_in": "r²SCAN+rVV10", "starting_structure": "a calculated one from the Materials Project"}, "values": {"magnetic_order": "ferrimagnetic", "kind_of_order_is_decided_in_this_method": false, "net_moment_μB_per_formula_unit": 3.5, "magnetisation_T": 0.2, "site_moments_μB": {"Gd1": [6.98, -6.98], "Gd2": [6.98, -6.98], "Se1": [0.0, -0.03], "Se2": [0.01, -0.01], "Se4": [0.02, -0.02]}, "list_of_orders": [{"order": "spins opposed in all of the Gd1–Gd1 pairs at 4.22 Å, 3/4 of the Gd2–Gd2 pairs at 4.23 Å, half of the Gd1–Gd1 pairs at 4.28 Å, half of the Gd1–Gd2 pairs at 5.25 Å and none at 7.49 Å", "energy_meV_per_magnetic_atom": -1.4}, {"order": "spins opposed in all of the Gd1–Gd1 pairs at 4.22 Å, 3/4 of the Gd2–Gd2 pairs at 4.23 Å, half of the Gd1–Gd1 pairs at 4.28 Å, half of the Gd1–Gd2 pairs at 5.25 Å and all at 7.49 Å", "energy_meV_per_magnetic_atom": -1.4}, {"order": "spins opposed in none of the Gd1–Gd1 pairs at 4.22 Å, half of the Gd2–Gd2 pairs at 4.23 Å, all of the Gd1–Gd1 pairs at 4.28 Å and all of the Gd1–Gd2 pairs at 5.25 Å", "energy_meV_per_magnetic_atom": -1.2}, {"order": "the ground state's order (spins opposed in none of the Gd1–Gd1 pairs at 4.22 Å, half of the Gd2–Gd2 pairs at 4.23 Å, half of the Gd1–Gd1 pairs at 4.28 Å and 1/4 of the Gd1–Gd2 pairs at 5.25 Å)", "energy_meV_per_magnetic_atom": -0.9}, {"order": "parallel spins", "energy_meV_per_magnetic_atom": 0}]}, "ground_state": {"method": "r²SCAN+rVV10", "program": "dft", "energy_above_hull_meV_per_atom": 0}, "notes_on_the_results": {"notes": ["By their coarse meshes of k-points, the list's energies can be several meV off.", "The magnetic order is undecided, since the lowest states are too close to rank with confidence. One of them has opposed spins and no net moment, and the values are for another. Spins are opposed in half of the Gd2–Gd2 pairs at 4.23 Å and in half of the Gd1–Gd1 pairs at 4.28 Å.", "No state is clearly lower than this one, of those found from 41 collinear starts. The list's distances and energies, per Gd, are from rougher runs with fewer k-points, on the structure relaxed from parallel spins. With the full k-points, and relaxed only where that promised a gain, this state lies 0.9 meV per Gd below parallel spins. Relaxing this order promised next to no gain, so its structure is the one to which the parallel start relaxed. The gap depends on the order: in r²SCAN+rVV10 and on the same k-points, another state, with opposed spins and no net moment, has a gap that is 0.09 eV wider. In the rougher runs, an opposed order at −1.3 meV per Gd has a gap in r²SCAN+rVV10 that is 0.30 eV wider than parallel spins'. The list leaves out further states, from −1.2 up."]}}